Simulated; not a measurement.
{"formula": "AuSb2H4F16", "space_group": "P-1", "property": "band gap", "method": {"name": "HSE06, without phonons or spin–orbit coupling, but for the values that name the coupling", "program": "dft", "known_error": "We have no test on such magnets, and in our tests on 44 magnetic insulators of 3d metals HSE06 missed the measured gap by 0.7 eV on average."}, "notes": ["The least direct gap is taken within one spin.", "That is with the moments along c, and is only an estimate, since a magnet's band edges may be other states in the two methods.", "Coordinates of k are in the reciprocal axes of the conventional cell.", "The remaining notes are on the crystal's structure and ground state.", "r²SCAN+rVV10 can choose the wrong magnetic order, or give one to a crystal that really has none."], "caution": "The crystal's structure or ground state is in some doubt; see the notes after the results.", "values": {"band_gap_eV": 3.2, "gap_type": "between opposite spins", "valence_top_at": "Γ", "conduction_bottom_at": "zone-boundary point k = (0.5, 0, 0.5)", "least_direct_gap_eV": 3.88, "least_direct_gap_at": "zone-boundary point k = (0.5, 0, 0.5)", "band_gap_with_spin_orbit_eV": 3.07, "sizes_of_the_largest_moments_within_atomic_spheres_μB": {"Au": 0.65}}, "structure": {"cell": {"a": 5.509, "b": 5.492, "c": 9.115, "alpha": 90.09, "beta": 84.5, "gamma": 87.93}, "sites": [["Au", "1a", 0, 0, 0], ["Sb", "2i", 0.4249, 0.2932, 0.7383], ["H", "2i", 0.0871, 0.2545, 0.462], ["H", "2i", 0.123, 0.2276, 0.2457], ["F", "2i", 0.0043, 0.7224, 0.6227], ["F", "2i", 0.1767, 0.233, 0.6109], ["F", "2i", 0.208, 0.1891, 0.1451], ["F", "2i", 0.1818, 0.4561, 0.8652], ["F", "2i", 0.3093, -0.0075, 0.8385], ["F", "2i", 0.3492, 0.6878, 0.1202], ["F", "2i", 0.3535, 0.9015, 0.3828], ["F", "2i", 0.4783, 0.4186, 0.3554]], "relaxed_in": "r²SCAN+rVV10", "starting_structure": "a measured one from the Crystallography Open Database"}, "ground_state": {"method": "r²SCAN+rVV10", "program": "dft", "energy_above_hull_meV_per_atom": 0, "band_gap_eV": 1.58, "band_gap_with_spin_orbit_eV": 1.44, "magnetic_order": "ferromagnetic", "kind_of_order_is_decided_in_this_method": false}, "notes_on_the_results": {"notes": ["The valence top is in the majority spin, and the conduction bottom in the other.", "The gap with spin–orbit coupling is HSE06's, less the 0.13 eV that the coupling takes from the gap in r²SCAN+rVV10 on this structure.", "The remaining notes are on the crystal's structure and ground state.", "Its volume ends 8% smaller and its cell's b ends 6% shorter than in the measured structure from which it began. The calculation leaves out thermal and zero-point expansion.", "The magnetic order is undecided, since the lowest states are too close to rank with confidence.", "The gap depends on the order: in r²SCAN+rVV10 and on the same k-points, another state, with opposed spins and no net moment, has a gap that is 0.08 eV wider."]}, "run_times": {"this_property": ["HSE06 single point with band energies (23 atoms, 32 k-points, bands at 4 k-points, spin-polarised): 51 s on 16 vCPUs (AMD EPYC)."]}}